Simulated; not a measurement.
{"formula": "Tl2HgF8", "space_group": "C2/m", "property": "refractive index and optical absorption", "method": {"name": "r²SCAN by independent particles, moved to HSE06's gap, without excitons, local fields, phonons or spin–orbit coupling", "program": "dft", "known_error": "In our tests on 54 crystals with direct gaps over 1.2 eV, it missed the refractive index measured below the gap by 3% on average, while Abbe numbers were about a quarter too high, and absorption near the edge was often only half the measured."}, "notes": ["If p, d or f levels of Tl and Hg form a band edge, spin–orbit coupling mixes them, which can brighten a weak or forbidden transition, though not one that parity forbids, and can shrink the spread between polarisations.", "The onsets share the error of HSE06's gap. In our tests on 150 semiconductors to which it gave 1 to 4 eV, HSE06 missed the measured gap by 0.3 eV on average, and was up to about 1 eV too narrow in ionic ones.", "The remaining notes are on the crystal's structure and ground state.", "The gap of a halide in r²SCAN is typically 25 to 35% too narrow, by our tests.", "With spin–orbit coupling a gap in r²SCAN is usually too narrow, so it needn't be nearer the real one than the gap without."], "caution": "Some of these results are doubtful; see the notes after them.", "values": {"refractive_index_at_long_wavelengths": 1.68, "electronic_permittivity": 2.83, "refractive_index_at_589_nm": 1.72, "refractive_index_at_589_nm_by_polarisation": {"along b": 1.68, "at 27° from c": 1.7, "at 17° from a": 1.77}, "birefringence_at_long_wavelengths": 0.077, "birefringence_at_589_nm": 0.083, "abbe_number": null, "onset_of_direct_absorption_at_1_per_μm_eV": 3.68, "onset_above_band_gap_eV": 1.01, "onset_of_direct_absorption_at_10_per_μm_eV": 4.61, "direct_absorption_at_589_nm_per_μm": 0, "efficiency_of_an_ideal_solar_cell_0.5_μm_thick_by_direct_absorption_percent": 2.2}, "structure": {"cell": {"a": 9.337, "b": 6.928, "c": 5.386, "beta": 100.32}, "sites": [["Tl", "4i", 0.3197, 0, 0.5537], ["Hg", "2a", 0, 0, 0], ["F", "4i", 0.1951, 0, 0.8506], ["F", "4i", 0.4453, 0, 0.2538], ["F", "8j", 0.1417, 0.1907, 0.3325]], "relaxed_in": "r²SCAN", "starting_structure": "a calculated one from the Alexandria database"}, "ground_state": {"method": "r²SCAN", "program": "dft", "energy_above_hull_meV_per_atom": 35, "magnetic_order": "none"}, "notes_on_the_results": {"notes": ["Every transition is moved up by 1.18 eV, which makes the least direct gap 2.72 eV, as in HSE06. The band gap in HSE06 is 2.67 eV, and without phonons nothing is absorbed between the two.", "The transition across r²SCAN's least direct gap, at Γ, is forbidden or nearly so: its Kane energy 2|p|²/m is under 0.01 eV. The first transition at that point whose mean Kane energy is 1 eV or more lies 1.53 eV higher.", "Direct absorption that is under 1 per μm, but can still matter in a thick piece, begins at the least direct gap of 2.72 eV.", "Some polarisation reaches 1 per μm at 3.07 eV, and at 4.09 eV all of them do, a spread of 1.02 eV. The first polarisation lies at 43° from c and the last along b, 90° apart.", "Up to 10 eV, the mean ε₂, smoothed by 0.1 eV, has peaks of 1.9 at 6.0 eV, 2.0 at 6.8 eV and 2.0 at 8.6 eV.", "The mean index rises by 0.0312 from 656 to 486 nm, for an Abbe number of 23.0, which doesn't count, since the crystal absorbs at or near those wavelengths.", "Sunlight (AM1.5G) offers 4.3 mA/cm² above the band gap of 2.67 eV, of which a film 500 nm thick on a mirror, with no reflection at its front, absorbs 1.0 by direct transitions. With only the radiative loss of a perfect absorber with that gap, a film's efficiency would be 2.2%.", "Spin–orbit coupling, which is left out, narrows the least direct gap by 0.10 eV, and may move the onsets by as much."]}, "run_times": {"this_property": ["HSE06 single point with band energies (11 atoms, 80 k-points, bands at 3 k-points): 19 s on 16 vCPUs (Intel Xeon).", "r²SCAN single point with independent-particle optics (11 atoms, 105 k-points, 87 bands, k·p interpolation between the k-points): 63 s on 4 vCPUs (Intel Xeon).", "r²SCAN single point with independent-particle optics (11 atoms, 105 k-points, 1 k-point for the optics, 17 empty bands): 15 s on 4 vCPUs (Intel Xeon).", "Together these used 10 vCPU-minutes."]}}